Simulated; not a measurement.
{"formula": "Ag3Sn", "space_group": "Pm-3m", "property": "electric field gradients and quadrupole couplings", "method": {"name": "r²SCAN", "program": "dft", "known_error": "In our tests on 74 crystals, 83 quadrupole couplings of various elements lay typically 10% from the measured ones, and within 25% four times in five, though small ones can be far off."}, "notes": ["The gradients are for atoms at rest. Vzz is the tensor's principal value of largest size.", "Spin–orbit coupling is left out, which can move the gradients at and beside Sn. In our tests it moved some heavy elements' by next to nothing, and Bi's in Bi₂Se₃ by over half.", "The remaining notes are on the crystal's structure and ground state.", "r²SCAN puts grey tin, the reference for Sn, about 0.1 eV per atom too far below white tin, the metal (against the real difference in Mehl et al., arXiv:2010.07168). So a metal's formation energy can be about 0.1 eV too high for each Sn atom, as our fit to measured intermetallics also finds, with a wide scatter. That changes its energy above the hull only where elemental Sn is a competing phase."], "caution": "Some of these results are doubtful; see the notes after them.", "structure": {"cell": {"a": 4.227}, "sites": [["Ag", "3c", 0, 0.5, 0.5], ["Sn", "1a", 0, 0, 0]], "relaxed_in": "r²SCAN", "starting_structure": "a calculated one from the Alexandria database"}, "values": {"sites": {"Ag": {"Vzz_1e21_V_per_m2": -1.88, "asymmetry": 0.0, "Vzz_axis": "along ⟨100⟩"}, "Sn": {"Vzz_1e21_V_per_m2": 0.0}}}, "ground_state": {"method": "r²SCAN", "program": "dft", "energy_above_hull_meV_per_atom": 43, "magnetic_order": "none"}, "notes_on_the_results": {"notes": ["At Ag, a coarser mesh of k-points changes the gradient by 6%.", "Among the atoms of Ag, Vzz lies along 3 different directions.", "By Löwdin's projections, Ag's d orbitals hold 9.84 electrons, and dxy + dx²−y² − (dxz + dyz)/2 − dz² is −0.03, with z along the axis of Vzz. These counts move charge from anions to cations, so they compare only between sites with like neighbours, and to about 0.03 electron. A positive imbalance makes Vzz more positive, but uneven p orbitals, which aren't counted, often outweigh it.", "The remaining notes are on the crystal's structure and ground state.", "Another structure of this formula, one built by analogy in space group Cmcm, lies 25 meV per atom below the crystal.", "Another structure of this formula, a measured one (COD 9011118) in space group Pmmn, lies 23 meV per atom below the crystal."]}, "run_times": {"this_property": ["r²SCAN single point with electric field gradients, 2 runs (4 atoms): 11 s (5,324 k-points) and 22 s (13,718 k-points) on 4 vCPUs (AMD EPYC).", "r²SCAN single point (4 atoms, 2,916 k-points): 7 s on 4 vCPUs (AMD EPYC).", "Together these used 2.7 vCPU-minutes."]}}